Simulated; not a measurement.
{"formula": "SrAu3Bi3", "space_group": "P6_3/m", "property": "electric field gradients and quadrupole couplings", "method": {"name": "r²SCAN+rVV10", "program": "dft", "known_error": "These runs use's own PAW data, which differ from the ground state's."}, "notes": ["Spin–orbit coupling is left out, which can move the gradients at and beside Au and Bi. In our tests it moved some heavy elements' by next to nothing, and Bi's in Bi₂Se₃ by over half."], "caution": "Some of these results are doubtful; see the notes after them.", "structure": {"cell": {"a": 9.49, "c": 4.815}, "sites": [["Sr", "2c", "1/3", "2/3", 0.25], ["Au", "6h", 0.4707, 0.0647, 0.25], ["Bi", "6h", 0.2915, 0.2319, 0.25]], "relaxed_in": "r²SCAN+rVV10", "starting_structure": "a calculated one from the Alexandria database"}, "values": {"sites": {"Sr": {"Vzz_1e21_V_per_m2": -1.57, "asymmetry": 0.0, "isotope": "87Sr", "quadrupole_coupling_size_MHz": 11.5, "highest_NQR_line_MHz": 1.92}, "Au": {"Vzz_1e21_V_per_m2": 22.1, "asymmetry": 0.28, "isotope": "197Au", "quadrupole_coupling_size_MHz": 292, "highest_NQR_line_MHz": 148}, "Bi": {"Vzz_1e21_V_per_m2": -42.8, "asymmetry": 0.59, "Vzz_axis": "at right angles to c", "isotope": "209Bi", "quadrupole_coupling_size_MHz": 436, "highest_NQR_line_MHz": 70.6}}}, "ground_state": {"method": "r²SCAN+rVV10", "program": "dft", "energy_above_hull_meV_per_atom": 2, "magnetic_order": "none"}, "notes_on_the_results": {"notes": ["The gradients are for atoms at rest. Vzz is the tensor's principal value of largest size. A coupling is the size of eQVzz/h, for the isotope's tabulated quadrupole moment Q (Stone, IAEA, INDC(NDS)-0833, 2021, and for Bi arXiv:2503.19488).", "By Löwdin's projections in the DFT code, Bi's p orbital along the axis of Vzz holds 1.23 electrons, and the two across it 1.03 each on average. These counts move charge from anions to cations, so they compare only between sites with like neighbours, and to about 0.03 electron. In our tests an imbalance of under 0.2 electron followed the gradient poorly.", "The gradient at Au is less sure than the known error says. Those of linear gold(I) were 11 to 38% too small, and those of square-planar gold(III) up to 1.9 mm/s off, most of all where the measured one is near zero.", "At Sr and Au, a coarser mesh of k-points may change the gradient by up to a quarter, or by 0.04 × 10²¹ V/m² where it is small."]}, "run_times": {"this_property": ["r²SCAN+rVV10 single point with electric field gradients (14 atoms, 637 k-points): 37 s on 4 vCPUs (Intel Xeon).", "r²SCAN+rVV10 single point with electric field gradients on a coarser k-mesh as a check (14 atoms, 270 k-points): 56 s on 4 vCPUs (Intel Xeon).", "r²SCAN+rVV10 single point (14 atoms, 270 k-points): 17 s on 16 vCPUs (AMD EPYC).", "Together these used 11 vCPU-minutes."]}}